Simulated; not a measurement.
{"formula": "Sc4Ni2PdAu", "space_group": "R-3m", "property": "magnetic ground state among collinear orders", "method": {"name": "r²SCAN", "program": "dft", "known_error": "On metals of V to Ni other than oxides and halides in our tests, it told rightly whether a magnet has a net moment or is an antiferromagnet in 82 of 96, made strong magnets' net moments 14% too large on average, and gave moments to 13 of 22 that have no magnetic order. Its competing phases and elements may have used any of our builds. Put on one zero, their energies agreed within 0.13 meV per atom in nine of ten, but about one magnetic run in fifty ended in another state."}, "notes": ["The moments are spins alone, and a site's is that within a sphere whose radius is about 0.4 of its atom's shortest bond.", "The values leave out spin–orbit coupling.", "Plain r²SCAN's moments in the antiferromagnetic metals that we tested were about right where the measured ones are large, but 1 to 2 μB too high where those are about 2 μB or less. Plain r²SCAN also gives moments, small or large, to many metals that have no magnetic order."], "caution": "Some of these results are doubtful; see the notes after them.", "values": {"magnetic_order": "antiferromagnetic", "kind_of_order_is_decided_in_this_method": false, "net_moment_μB_per_formula_unit": 0.0, "site_moments_μB": {"Ni": [0.14, -0.14]}, "list_of_orders": [{"order": "the ground state's order (spins opposed in all of the Ni–Ni pairs at 4.53 Å)", "energy_meV_per_magnetic_atom": -0.9}, {"order": "no moments", "energy_meV_per_magnetic_atom": 0}]}, "structure": {"cell": {"a": 4.6, "c": 22.563}, "sites": [["Sc", "6c", 0, 0, 0.1231], ["Sc", "6c", 0, 0, 0.3734], ["Ni", "6c", 0, 0, 0.252], ["Pd", "3a", 0, 0, 0], ["Au", "3b", 0, 0, 0.5]], "relaxed_in": "r²SCAN", "starting_structure": "a calculated one from the Alexandria database"}, "ground_state": {"method": "r²SCAN", "program": "dft", "energy_above_hull_meV_per_atom": 34}, "notes_on_the_results": {"notes": ["By their coarse meshes of k-points, the list's energies can be several meV off.", "The magnetic order is undecided, since the lowest states are too close to rank with confidence. The values are for one of them. Spins are opposed in all of the Ni–Ni pairs at 4.53 Å and in none at 4.60 Å. The spins form alternating (001) layers, 3.7 to 3.9 Å apart. Only some starts reach its moments, and DFT often gives such a metal moments that the real one lacks, so this one's may not be real.", "This is the lowest state found from ten collinear starts. The list's distances and energies, per Ni, are from rougher runs with fewer k-points, on the structure relaxed from parallel spins. With the full k-points, and relaxed only where that promised a gain, this state lies 0.2 meV per Ni below the state without moments. Relaxing this order promised next to no gain, so its structure is the one to which the parallel start relaxed."]}}